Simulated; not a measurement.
{"series": "A molecule parts over two of the surface's atoms (the etchant: HX; the proton's relay: none; the surface: bare GaP(110); the earlier steps: 1 × HX on one Ga; the atoms to which its halves are drawn: Ga and P)", "what_changes": "the halogen X", "about": "These values are gathered from the members' own records, and the series may have further members that aren't given here. A pair of members is compared in the methods that have both. The methods disagree on it if two put it in opposite orders, each by more than any stated margin, and it's otherwise too close to tell if one is within that margin. Signs are counted likewise. A percentage is null where the mean size is within the margin. Agreement between methods doesn't show that they're right.", "quantities": [{"quantity": "the adsorption energy, in eV", "methods_and_checks": ["Plane-wave PAW DFT on slabs in the DFT code, with no zero-point terms. A learned potential proposed the structures, r²SCAN+rVV10 converged them, and any other method is a single point on those. This sort of step hasn't been checked against measurements. Where 17 saddles from the same search were set against experiments, mostly for small molecules on silicon and metals, r²SCAN+rVV10's energy from the gas was off by 0.38 eV on average (70% of their mean size), and too low in 16. RPBE has no dispersion term, so can put a state that dispersion binds, as it does a large adsorbed molecule, far too high. The methods' agreement is therefore also counted without it."], "members": [{"member": "F", "note": "Its own record lists a doubt.", "r²SCAN+rVV10": -1.07, "HSE06-D3(BJ)": -0.95, "rev-vdW-DF2": -0.92, "RPBE": -0.52, "ωB97M-V": -1.0}, {"member": "Cl", "note": "Its own record lists a doubt. Its path starts with one bond already parted, for which no saddle was located. On its path the gas has already split at other atoms by the path's start, at -1.63 eV in r²SCAN+rVV10, and the way on to the named cation is uphill. In its path's product the new halogen also bridges to a second cation, Ga50.", "r²SCAN+rVV10": -0.85, "HSE06-D3(BJ)": -0.84, "rev-vdW-DF2": -0.75, "RPBE": -0.25, "ωB97M-V": -0.69}, {"member": "Br", "note": "Its own record lists a doubt. Its path starts with one bond already parted, for which no saddle was located. On its path the gas has already split at other atoms by the path's start, at -1.79 eV in r²SCAN+rVV10, and the way on to the named cation is uphill. In its path's product the new halogen also bridges to a second cation, Ga50.", "r²SCAN+rVV10": -0.94, "HSE06-D3(BJ)": -0.98, "rev-vdW-DF2": -0.83, "RPBE": -0.3, "ωB97M-V": -0.73}], "agreement": {"margin": 0.03, "all methods but RPBE": {"on_each_member's_sign": {"agree": 3, "disagree": 0}, "on_each_pair's_order": {"agree": 2, "disagree": 0, "too_close_to_tell": 1}}, "all methods": {"on_each_member's_sign": {"agree": 3, "disagree": 0}, "on_each_pair's_order": {"agree": 2, "disagree": 0, "too_close_to_tell": 1}}, "HSE06-D3(BJ) against r²SCAN+rVV10": {"on_each_member's_sign": {"agree": 3, "disagree": 0}, "on_each_pair's_order": {"agree": 2, "disagree": 0, "too_close_to_tell": 1}, "mean_difference": 0.03, "mean_absolute_difference_as_percent_of_the_mean_size": 5.9, "mean_absolute_difference_in_changes_between_members_as_percent_of_their_mean_size": 72.7}, "rev-vdW-DF2 against r²SCAN+rVV10": {"on_each_member's_sign": {"agree": 3, "disagree": 0}, "on_each_pair's_order": {"agree": 3, "disagree": 0}, "mean_difference": 0.12, "mean_absolute_difference_as_percent_of_the_mean_size": 12.6, "mean_absolute_difference_in_changes_between_members_as_percent_of_their_mean_size": 22.7}, "ωB97M-V against r²SCAN+rVV10": {"on_each_member's_sign": {"agree": 3, "disagree": 0}, "on_each_pair's_order": {"agree": 3, "disagree": 0}, "mean_difference": 0.147, "mean_absolute_difference_as_percent_of_the_mean_size": 15.4, "mean_absolute_difference_in_changes_between_members_as_percent_of_their_mean_size": 63.6}, "RPBE against r²SCAN+rVV10": {"on_each_member's_sign": {"agree": 3, "disagree": 0}, "on_each_pair's_order": {"agree": 3, "disagree": 0}, "mean_difference": 0.597, "mean_absolute_difference_as_percent_of_the_mean_size": 62.6, "mean_absolute_difference_in_changes_between_members_as_percent_of_their_mean_size": 40.9}}}, {"quantity": "the reaction energy, in eV", "methods_and_checks": ["Plane-wave PAW DFT on slabs in the DFT code, with no zero-point terms. A learned potential proposed the structures, r²SCAN+rVV10 converged them, and any other method is a single point on those. This sort of step hasn't been checked against measurements. Where 17 saddles from the same search were set against experiments, mostly for small molecules on silicon and metals, r²SCAN+rVV10's energy from the gas was off by 0.38 eV on average (70% of their mean size), and too low in 16. RPBE has no dispersion term, so can put a state that dispersion binds, as it does a large adsorbed molecule, far too high. The methods' agreement is therefore also counted without it."], "members": [{"member": "F", "note": "Other bonds changed too, so its value isn't this step's."}, {"member": "Cl", "note": "Its own record lists a doubt. On its path the gas has already split at other atoms by the path's start, at -1.63 eV in r²SCAN+rVV10, and the way on to the named cation is uphill. In its path's product the new halogen also bridges to a second cation, Ga50. Its path ends as *GaCl–Cl + H (on 1 P), where Cl63 is shared with Ga50.", "r²SCAN+rVV10": -0.59, "HSE06-D3(BJ)": -0.48, "rev-vdW-DF2": -0.53, "RPBE": -0.2, "ωB97M-V": -0.55}, {"member": "Br", "note": "Its own record lists a doubt. On its path the gas has already split at other atoms by the path's start, at -1.79 eV in r²SCAN+rVV10, and the way on to the named cation is uphill. In its path's product the new halogen also bridges to a second cation, Ga50. Its path ends as *GaBr–Br + H (on 1 P), where Br63 is shared with Ga50.", "r²SCAN+rVV10": -0.8, "HSE06-D3(BJ)": -0.74, "rev-vdW-DF2": -0.74, "RPBE": -0.39, "ωB97M-V": -0.75}], "agreement": {"margin": 0.03, "all methods but RPBE": {"on_each_member's_sign": {"agree": 2, "disagree": 0}, "on_each_pair's_order": {"agree": 1, "disagree": 0}}, "all methods": {"on_each_member's_sign": {"agree": 2, "disagree": 0}, "on_each_pair's_order": {"agree": 1, "disagree": 0}}, "HSE06-D3(BJ) against r²SCAN+rVV10": {"on_each_member's_sign": {"agree": 2, "disagree": 0}, "on_each_pair's_order": {"agree": 1, "disagree": 0}, "mean_difference": 0.085, "mean_absolute_difference_as_percent_of_the_mean_size": 12.2, "mean_absolute_difference_in_changes_between_members_as_percent_of_their_mean_size": 23.8}, "rev-vdW-DF2 against r²SCAN+rVV10": {"on_each_member's_sign": {"agree": 2, "disagree": 0}, "on_each_pair's_order": {"agree": 1, "disagree": 0}, "mean_difference": 0.06, "mean_absolute_difference_as_percent_of_the_mean_size": 8.6, "mean_absolute_difference_in_changes_between_members_as_percent_of_their_mean_size": 0.0}, "ωB97M-V against r²SCAN+rVV10": {"on_each_member's_sign": {"agree": 2, "disagree": 0}, "on_each_pair's_order": {"agree": 1, "disagree": 0}, "mean_difference": 0.045, "mean_absolute_difference_as_percent_of_the_mean_size": 6.5, "mean_absolute_difference_in_changes_between_members_as_percent_of_their_mean_size": 4.8}, "RPBE against r²SCAN+rVV10": {"on_each_member's_sign": {"agree": 2, "disagree": 0}, "on_each_pair's_order": {"agree": 1, "disagree": 0}, "mean_difference": 0.4, "mean_absolute_difference_as_percent_of_the_mean_size": 57.6, "mean_absolute_difference_in_changes_between_members_as_percent_of_their_mean_size": 9.5}}}]}